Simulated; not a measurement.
{"material": "Ca on ZnTe(001)", "family": "semiconductors under one contact", "design": {"semiconductor": "ZnTe", "face": "(001)", "contact": "Ca"}, "name": "Ca on ZnTe(001)", "semiconductor": "ZnTe", "semiconductor_face": "(001)", "contact": "Ca", "contact_structure": "fcc", "contact_space_group": "Fm-3m", "spin": "none, so any magnetic order is left out", "terminating_element": null, "segregated_element": null, "method": "Periodic cells of alternating semiconductor and contact, each with two interfaces and its own orientation of the contact, which takes the strain. The learned potential PET-MAD chose each cell's endings and arrangement. Our DFT code then relaxed all but the semiconductor's middle in r²SCAN (PAW, 480 eV). A barrier joins r²SCAN's Fermi level to the bulk's HSE06 band edges through the electrostatic potential in that middle, with spin–orbit coupling in the valence edge. It and the interface energy are means of the cell's two interfaces. The interface energy is against the bulk semiconductor and the strained contact, whose strain energy is the learned potential's, at the chemical potentials given, and against the pure element for any added atoms. A relaxation has settled once its forces are under 0.12 eV/Å and the next step promises under 0.03 eV, or once they are under 0.35 eV/Å and two steps have gained under 0.03 eV.", "check_against_measurements": {"summary": "The calculated electron barriers were compared with 84 published values, for cleanly laid metals and a few silicides on 16 semiconductors, and their difference between two semiconductors under one contact was 0.42 eV off (root mean square), or 0.38 eV without two partly finished cases. Diamond, SiC, GaN and ZnO were then set aside, as their barriers had been 0.6 to 1.2 eV off in separate checks of changing the contact, and on the other eleven it was 0.30 eV off, against 0.58 eV for predicting none, with barriers that were 0.16 eV too low on average, and nearly 0.4 eV on ZnS, ZnTe and CdTe. The difference between two contacts on one III–V crystal was worse than predicting none, and so was that between two nitrides or other such compounds on Si or Ge. On Ge, counting a later comparison, six of the seven contacts that were calculated under 0.35 eV measure 0.49 to 0.60. The ordered alloys, InAs, GaSb, AlSb, AlP, BP, BAs, BeTe, CdSe, the polar faces of CdS, compound contacts on any of these but Si and Ge, hole barriers, interface energies and the effect of changing the face are unchecked.", "properties": {"electron barrier": {"bar": "missed, with an error in a change of 0.42 eV, against a bar of 0.40 and 1.50 for predicting no change, once two partly finished cases are counted", "least_change_taken_as_resolved": "0.45 eV"}}, "failed": {"a barrier's change between two contacts on one III–V crystal": "an error in a change of 0.22 eV, against a bar of 0.40 and 0.17 for predicting no change", "a barrier's change between two nitrides or other such compounds on Si or Ge": "an error in a change of 0.36 eV, against a bar of 0.40 and 0.26 for predicting no change"}}, "notes": ["every interface is clean and at 0 K; the search lets the outer 3 to 4 Å of each crystal mix, which for a reactive metal can take up most or all of the contact, as that may be only 11 Å thick", "the search is short and can miss the lowest arrangement, and the barriers have no image lowering or band bending", "the k-mesh is shifted to leave out the zone's centre, so states at a band's very edge aren't sampled; a negative barrier means that the Fermi level lies in the band, and its size is rough", "VASP supplied the band edges' small steps from the k-mesh to the true extrema, and the spin–orbit shift"], "caution": "Some of these results are doubtful; see the notes after them.", "electron_barrier_eV": 0.44, "hole_barrier_eV": 1.52, "hse06_band_gap_eV": 1.96, "interface_energy_J_per_m2": -3.66, "values_are": "means over the cells", "cells_without_a_result": 0, "barrier_standard_error_eV": 0.18, "barrier_standard_error_is": "from the difference between a cell's two interfaces", "chemical_potentials_against_the_elements_eV": {"Zn": -0.57, "Te": -0.57, "Ca": 0.0}, "cells": [{"contact_face": "(100)", "contact_strains_percent": [-1.8, -1.8], "area_angstrom2": 74.8, "formula": "Ca23Te38Zn30", "electron_barrier_eV": 0.44, "hole_barrier_eV": 1.52, "interface_energy_J_per_m2": -3.66, "rough_electron_barriers_at_the_semiconductors_upper_and_lower_faces_from_the_field_in_its_middle_eV": [0.26, 0.62], "depth_of_the_deepest_atom_whose_bonding_differs_from_the_bulks_angstrom": 5.2, "k_mesh": [4, 4, 1], "largest_force_eV_per_angstrom": 0.082, "relaxation_settled": true, "thickest_mixed_layer_angstrom": 10.7, "contact_atoms": 23, "contact_atoms_over_3.6_angstrom_from_the_semiconductors": 0, "structure_from_the_learned_potential": {"lattice_angstrom": [[8.647, 0.0, 0.0], [0.0, 8.647, 0.0], [1.544, -1.019, 36.827]], "species": ["Te", "Te", "Ca", "Ca", "Ca", "Zn", "Te", "Ca", "Ca", "Te", "Te", "Zn", "Zn", "Ca", "Te", "Ca", "Te", "Ca", "Ca", "Te", "Zn", "Te", "Te", "Zn", "Zn", "Zn", "Zn", "Ca", "Te", "Te", "Te", "Te", "Zn", "Zn", "Zn", "Zn", "Te", "Te", "Te", "Te", "Zn", "Zn", "Zn", "Zn", "Te", "Te", "Te", "Te", "Zn", "Zn", "Zn", "Zn", "Te", "Te", "Te", "Te", "Zn", "Zn", "Zn", "Zn", "Te", "Te", "Te", "Te", "Zn", "Zn", "Zn", "Zn", "Te", "Te", "Te", "Te", "Ca", "Ca", "Ca", "Ca", "Te", "Te", "Ca", "Ca", "Ca", "Ca", "Te", "Zn", "Te", "Zn", "Ca", "Ca", "Ca", "Ca", "Ca"], "cartesian_positions_angstrom": [[2.989, 4.788, -19.409], [7.174, 6.45, -18.861], [5.86, 0.633, -17.799], [8.767, 3.879, -17.986], [2.476, 7.184, -17.574], [5.906, 3.417, -16.693], [9.203, 0.938, -17.265], [7.113, 6.133, -15.571], [3.083, 2.3, -15.607], [1.482, 5.181, -15.386], [4.595, 8.058, -15.318], [4.259, 5.124, -15.256], [5.845, 3.578, -14.286], [7.5, 1.195, -14.428], [1.546, 1.819, -12.996], [2.36, 7.456, -13.089], [7.909, 7.266, -12.72], [8.403, 4.25, -12.433], [4.205, 2.966, -11.754], [4.297, -0.081, -10.887], [6.756, 7.412, -10.28], [2.118, 4.834, -10.116], [6.41, 4.646, -9.972], [8.628, 4.247, -8.525], [4.249, 4.395, -8.415], [5.32, 0.066, -8.359], [7.743, 8.531, -8.282], [2.111, 7.756, -8.843], [4.311, 6.559, -6.896], [4.309, 2.181, -6.979], [0.012, 6.383, -6.866], [0.026, 2.056, -7.022], [6.486, 2.162, -5.35], [6.486, 6.486, -5.35], [2.162, 2.162, -5.35], [2.162, 6.486, -5.35], [6.486, 4.324, -3.822], [6.486, 8.647, -3.822], [2.162, 4.324, -3.822], [2.162, 8.647, -3.822], [0.0, 0.0, -2.293], [0.0, 4.324, -2.293], [4.324, 0.0, -2.293], [4.324, 4.324, -2.293], [0.0, 2.162, -0.764], [0.0, 6.486, -0.764], [4.324, 2.162, -0.764], [4.324, 6.486, -0.764], [2.162, 6.486, 0.764], [2.162, 2.162, 0.764], [6.486, 6.486, 0.764], [6.486, 2.162, 0.764], [2.162, 8.647, 2.293], [2.162, 4.324, 2.293], [6.486, 8.647, 2.293], [6.486, 4.324, 2.293], [4.324, 4.324, 3.822], [4.324, 0.0, 3.822], [8.647, 4.324, 3.822], [8.647, 0.0, 3.822], [4.324, 6.486, 5.35], [4.324, 2.162, 5.35], [8.647, 6.486, 5.35], [8.647, 2.162, 5.35], [6.469, 2.245, 6.826], [6.487, 6.558, 6.841], [2.186, 2.272, 6.855], [2.159, 6.558, 6.857], [6.487, 8.645, 8.54], [6.48, 4.568, 8.791], [2.16, 8.62, 8.594], [2.156, 4.618, 8.878], [0.019, 2.279, 8.871], [4.303, 2.244, 9.034], [4.344, 6.742, 9.837], [8.628, 6.836, 10.077], [8.609, 1.83, 11.84], [4.351, 1.925, 12.095], [2.136, -0.052, 13.051], [2.053, 4.117, 12.076], [6.542, 4.179, 12.102], [6.578, 8.596, 13.184], [4.32, 6.223, 12.992], [0.095, 6.334, 13.455], [1.542, 2.106, 15.565], [-0.245, 4.095, 14.361], [6.26, 5.908, 15.717], [2.432, 5.182, 15.544], [7.336, 2.672, 16.9], [4.12, 0.632, 16.868], [0.522, 7.984, 16.197]]}, "structure_relaxed_in_r2scan": {"lattice_angstrom": [[8.647, 0.0, 0.0], [0.0, 8.647, 0.0], [1.427, -0.944, 36.929]], "species": ["Te", "Te", "Ca", "Ca", "Ca", "Zn", "Te", "Ca", "Ca", "Te", "Te", "Zn", "Zn", "Ca", "Te", "Ca", "Te", "Ca", "Ca", "Te", "Zn", "Te", "Te", "Zn", "Zn", "Zn", "Zn", "Ca", "Te", "Te", "Te", "Te", "Zn", "Zn", "Zn", "Zn", "Te", "Te", "Te", "Te", "Zn", "Zn", "Zn", "Zn", "Te", "Te", "Te", "Te", "Zn", "Zn", "Zn", "Zn", "Te", "Te", "Te", "Te", "Zn", "Zn", "Zn", "Zn", "Te", "Te", "Te", "Te", "Zn", "Zn", "Zn", "Zn", "Te", "Te", "Te", "Te", "Ca", "Ca", "Ca", "Ca", "Te", "Te", "Ca", "Ca", "Ca", "Ca", "Te", "Zn", "Te", "Zn", "Ca", "Ca", "Ca", "Ca", "Ca"], "cartesian_positions_angstrom": [[3.013, 4.692, -19.267], [7.153, 6.386, -18.879], [5.803, 0.525, -17.762], [8.718, 3.792, -18.017], [2.362, 7.143, -17.519], [5.787, 3.354, -16.808], [9.086, 0.892, -17.199], [7.046, 6.034, -15.56], [2.989, 2.2, -15.517], [1.404, 5.051, -15.391], [4.506, 7.934, -15.271], [4.149, 5.08, -15.018], [5.744, 3.464, -14.382], [7.387, 1.1, -14.373], [1.392, 1.725, -12.901], [2.343, 7.321, -12.852], [7.805, 7.16, -12.778], [8.31, 4.197, -12.32], [4.107, 2.985, -11.701], [4.254, 0.02, -10.873], [8.606, 8.501, -10.627], [2.105, 4.946, -10.06], [6.39, 4.302, -9.944], [8.604, 4.312, -8.514], [4.254, 4.313, -8.378], [5.58, -0.043, -8.62], [7.879, 8.692, -8.329], [2.306, 8.143, -8.602], [4.352, 6.502, -6.892], [4.271, 2.061, -6.964], [0.001, 6.478, -6.887], [0.037, 2.174, -6.91], [6.486, 2.162, -5.35], [6.486, 6.486, -5.35], [2.162, 2.162, -5.35], [2.162, 6.486, -5.35], [6.486, 4.324, -3.822], [6.486, 8.647, -3.822], [2.162, 4.324, -3.822], [2.162, 8.647, -3.822], [0.0, 0.0, -2.293], [0.0, 4.324, -2.293], [4.324, 0.0, -2.293], [4.324, 4.324, -2.293], [0.0, 2.162, -0.764], [0.0, 6.486, -0.764], [4.324, 2.162, -0.764], [4.324, 6.486, -0.764], [2.162, 6.486, 0.764], [2.162, 2.162, 0.764], [6.486, 6.486, 0.764], [6.486, 2.162, 0.764], [2.162, 8.647, 2.293], [2.162, 4.324, 2.293], [6.486, 8.647, 2.293], [6.486, 4.324, 2.293], [4.324, 4.324, 3.822], [4.324, 0.0, 3.822], [8.647, 4.324, 3.822], [8.647, 0.0, 3.822], [4.324, 6.486, 5.35], [4.324, 2.162, 5.35], [8.647, 6.486, 5.35], [8.647, 2.162, 5.35], [6.471, 2.292, 6.752], [6.491, 6.546, 6.824], [2.192, 3.73, 6.271], [2.159, 6.076, 6.863], [6.534, 8.627, 8.497], [6.526, 4.422, 8.717], [2.231, 8.369, 8.536], [2.193, 4.522, 9.595], [0.252, 2.19, 8.726], [4.199, 2.144, 8.972], [4.417, 6.682, 9.949], [8.736, 6.918, 10.266], [8.652, 1.558, 11.703], [4.442, 1.696, 12.05], [2.245, -0.128, 13.22], [2.062, 3.776, 12.53], [6.617, 3.972, 12.174], [6.651, 8.462, 13.242], [4.377, 6.054, 13.139], [0.243, 6.325, 13.489], [1.509, 2.154, 15.569], [-0.379, 4.304, 14.59], [6.055, 5.973, 15.963], [2.383, 5.26, 15.737], [7.185, 2.605, 16.849], [4.02, 0.568, 16.973], [0.429, 8.027, 16.289]]}}], "notes_on_the_results": {"notes": ["in cell 1 the two interfaces together are rich in the semiconductor's anions, as the search could choose among a face's endings and add atoms; a real contact with fewer to draw on could have another barrier", "in cell 1 none of the contact's atoms is clear of the semiconductor's, so the Fermi level is the reacted layer's, which needn't be a metal", "the chemical potentials given are in the middle of the range that the two crystals allow; the search could add or remove atoms at those, as if from a reservoir, and the interface energy includes what that gained; had the two crystals been their only source, with pure elements left over, the same cells would give about −3.2 J/m², or less if those elements reacted in turn", "in its cell the two crystals have mixed, so the interface isn't abrupt: the barrier there is that of the mixed layer found, and not of the contact's own crystal and face, and the interface energy includes the heat of that reaction, as far as this thin cell and short search let it go", "in cell 1 the thin contact has sheared, changed its structure or lost its order, as most atoms in its middle have left its crystal's sites, and the interface energy includes what that gained", "the calculated gap is 0.2 to 0.4 eV narrower than the measured one"]}, "run_times": ["structure search with the learned potential PET-MAD (91 atoms): 586 s on 16 vCPUs (AMD EPYC).", "r²SCAN relaxation in our DFT code (91 atoms): 222 s on 16 vCPUs (AMD EPYC).", "r²SCAN single point in our DFT code (91 atoms): 699 s on 16 vCPUs (AMD EPYC)."]}